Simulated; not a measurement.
{"formula": "GaN", "space_group": "P6_3mc", "property": "relaxed structure and ground state", "method": {"name": "rVV10", "program": "VASP 6.6.1", "in_general": "The crystal is relaxed with density functional theory in VASP, a plane-wave PAW code, using rVV10, a nonlocal van der Waals functional, with spin. DFT starts from a learned potential's guess (PET-MAD or PET-OMat) where that lies near the starting structure, and from the starting structure too where the guess goes far. A few collinear magnetic orders are tried wherever a moment survives, and the relaxation keeps the starting symmetry unless such an order lowers it. All this is at 0 K, for perfectly ordered crystals, without zero-point energy, spin–orbit coupling or a Hubbard U. VASP gives the energies, forces and stresses, and our own optimiser moves the atoms and the cell, with the stress corrected for the finite cutoff."}, "structure": {"cell": {"a": 3.236, "c": 5.28}, "sites": [["Ga", "2b", "1/3", "2/3", 0], ["N", "2b", "1/3", "2/3", 0.3763]], "relaxed_in": "rVV10", "starting_structure": "a calculated one from the Materials Project", "before_relaxation": {"space_group": "P6_3mc", "cell": {"a": 3.189, "c": 5.192}, "sites": [["Ga", "2b", "1/3", "2/3", 0], ["N", "2b", "1/3", "2/3", 0.3768]]}}, "values": {"volume_Å3_per_atom": 11.97, "density_g_per_cm3": 5.81, "formation_energy_eV_per_atom": -0.489, "band_gap_eV": 1.48, "least_direct_gap_eV": 1.48, "magnetic_order": "none"}, "notes_on_the_results": {"notes": ["Relaxed GaN: space group P6_3mc, 4 atoms in the primitive cell, 11.97 Å³ per atom, 5.81 g/cm³", "Neighbours: Ga has 4 N (3 at 1.98 and 1 at 1.99 Å) [GaN₄ tetrahedron]. N has 4 Ga (3 at 1.98 and 1 at 1.99 Å). The shortest Ga–Ga distance is 3.23 Å.", "Formation energy: −0.489 eV per atom, from α-Ga (space group Cmce) and N₂ molecules.", "Magnetism: no moments survive from a start with parallel spins.", "Band gap (rVV10): 1.48 eV, direct, at Γ."]}, "run_times": {"this_calculation": ["VASP, rVV10 single point, 2 runs (4 atoms): 34 s (486 k-points) and 49 s (144 k-points, spin-polarised, light settings) on 16 vCPUs.", "The learned potential PET-OMat, finite-difference Hessian to precondition DFT's relaxation (4 atoms): 6 s on 4 vCPUs (Intel Xeon).", "VASP, rVV10 relaxation (4 atoms, 144 k-points, 3 steps): 30 s on 16 vCPUs (Intel Xeon).", "VASP, rVV10 single point with band energies (4 atoms, 245 k-points, bands at 128 k-points): 34 s on 16 vCPUs (Intel Xeon).", "Together these used 40 vCPU-minutes."]}}